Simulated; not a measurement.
{"formula": "C12H16Br2CuN8", "space_group": "C2/c", "property": "orbital make-up of the electronic states", "method": {"name": "r²SCAN+rVV10, with Löwdin's projections of the states", "program": "our DFT code", "known_error": "In our tests on 61 crystals, our DFT code and VASP agreed within 0.05 eV on a centre and 1 point on a share nine times in ten, but another choice of orbitals often changes a share by 10 to 60% of itself, and typically moves a centre by 0.1 eV, or by 0.3 for an early metal's d and 0.7 for a metal's p."}, "notes": ["Our DFT code projects the states on free atoms' orbitals, made orthogonal by Löwdin's method, and our own script averages over energy, so counts and shares are approximate.", "A shell's centre is the mean energy of the middle 80% of its filled states, over all its element's atoms, and its marks are the means around their 10% and 90% points. Its count includes its share of the bonds, so a formally empty shell has one too.", "Energies are from the valence-band top, and states are counted down to −12 eV. A shell may have gaps between its marks, so its centre is a mean and needn't be a level. Weight in a distant band can pull a mark far out, and the centre too.", "The shares of the highest filled and the lowest empty state are means over any states that are degenerate with them. Those within 0.3 eV can differ, since a flatter band nearby can outweigh that state.", "The rest of the states lies in shells that aren't named, such as most elements' outer s, or in no orbital, as between the atoms. Most metals' empty p shells aren't projected on, so their neighbours' counts and shares take in part of that weight.", "These states are calculated without spin–orbit coupling, which would split Br 4p.", "The remaining notes are on the crystal's structure and ground state.", "Without a U, the gap in r²SCAN+rVV10 of a compound with moments on an open d shell can be several times too narrow.", "r²SCAN+rVV10 can choose the wrong magnetic order, or give one to a crystal that really has none."], "caution": "Some of these results are doubtful; see the notes after them.", "values": {"filled_shells": {"Cu 3d": {"electrons_per_atom": 9.3, "centre_eV": -2.32, "lower_mark_eV": -4.6, "upper_mark_eV": -1.1}, "C 2p": {"electrons_per_atom": 2.7, "centre_eV": -5.27, "lower_mark_eV": -10.0, "upper_mark_eV": -0.7}, "N 2p": {"electrons_per_atom": 3.6, "centre_eV": -5.78, "lower_mark_eV": -10.6, "upper_mark_eV": -2.0}, "H 1s": {"electrons_per_atom": 0.6, "centre_eV": -7.27, "lower_mark_eV": -10.6, "upper_mark_eV": -5.2}, "Br 4p": {"electrons_per_atom": 5.7, "centre_eV": -1.02, "lower_mark_eV": -1.5, "upper_mark_eV": -0.6}}, "shares_within_0.3_eV_of_the_valence_band_top_percent": {"N 2p": 42, "Cu 3d": 34, "C 2p": 4, "Br 4p": 2, "H 1s": 1, "the rest": 16}, "shares_within_0.3_eV_of_the_conduction_band_bottom_percent": {"Cu 3d": 57, "N 2p": 26, "C 2p": 2, "H 1s": 1, "the rest": 14}, "shares_of_the_highest_filled_state_percent": {"N 2p": 42, "Cu 3d": 34, "C 2p": 4, "Br 4p": 3, "H 1s": 1, "the rest": 16}, "shares_of_the_lowest_empty_state_percent": {"Cu 3d": 57, "N 2p": 25, "C 2p": 2, "H 1s": 1, "the rest": 14}, "other_spins_edge_below_the_valence_band_top_eV": 0.42, "other_spins_edge_above_the_conduction_band_bottom_eV": 2.18, "top_and_bottom_have_opposite_spins": true}, "structure": {"cell": {"a": 14.462, "b": 8.921, "c": 14.005, "beta": 116.55}, "sites": [["Cu", "4c", 0.25, 0.25, 0], ["C", "8f", 0.0316, 0.0188, 0.6366], ["C", "8f", 0.0254, 0.1478, 0.8946], ["C", "8f", 0.1342, 0.0364, 0.4368], ["C", "8f", 0.1677, 0.3291, 0.1542], ["C", "8f", 0.1951, 0.3097, 0.7706], ["C", "8f", 0.2276, 0.2804, 0.6947], ["N", "8f", 0.0388, 0.0955, 0.3907], ["N", "8f", 0.1286, 0.1115, 0.9401], ["N", "8f", 0.1855, 0.3068, 0.256], ["N", "8f", 0.2389, 0.2591, 0.1358], ["H", "8f", 0.0009, 0.2628, 0.8881], ["H", "8f", 0.026, 0.2084, 0.3836], ["H", "8f", 0.1138, -0.0007, 0.675], ["H", "8f", 0.1047, 0.3953, 0.0973], ["H", "8f", 0.1454, 0.3546, 0.2931], ["H", "8f", 0.1297, 0.3737, 0.7652], ["H", "8f", 0.2048, 0.1005, 0.4681], ["H", "8f", 0.196, 0.313, 0.6119], ["Br", "8f", 0.0927, 0.4581, 0.414]], "relaxed_in": "r²SCAN+rVV10", "starting_structure": "a measured one from the Crystallography Open Database"}, "ground_state": {"method": "r²SCAN+rVV10", "program": "our DFT code", "energy_above_hull_meV_per_atom": 178, "magnetic_order": "ferromagnetic", "kind_of_order_is_decided_in_this_method": false}, "notes_on_the_results": {"notes": ["What a shell has below the lowest energy that is counted, as in the 2s bands of N, O and F, is left out, so its count can be short. That limit may run through a band here, so the marks and centres of C 2p, N 2p and H 1s may depend on it.", "The remaining notes are on the crystal's structure and ground state.", "Its volume ends 5% smaller than in the measured structure from which it began. The calculation leaves out thermal and zero-point expansion.", "The magnetic order is undecided, since the lowest states are too close to rank with confidence. The spins lie 7.5 Å or more apart and hardly couple, so they would be paramagnetic at all but the lowest temperatures."]}, "run_times": {"this_property": ["Our DFT code, r²SCAN+rVV10 single point with density of states (78 atoms, 4×4×4 k-mesh, 8×8×8 k-mesh for the density of states, spin-polarised): 18 min on 16 vCPUs (Intel Xeon)."]}}